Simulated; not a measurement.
{"formula": "BaPtBiAs", "space_group": "Cmcm", "property": "plasma frequency and Fermi velocity", "method": {"name": "r²SCAN+rVV10", "program": "The DFT code and BoltzTraP2 26.3.1", "known_error": "In our tests on 28 metals, its plasma frequencies missed the measured ones by 13% in the median and were mostly too high, most of all in the magnets Fe and FeSn, at 1.7 and 2.6 times the measured."}, "notes": ["BoltzTraP2 interpolated the bands from 1130 irreducible k-points. The sums over the Fermi surface are at 300 K, without spin–orbit coupling. The plasma frequency is Drude's, unscreened. All electrons are taken to have one mean free path λ, which isn't calculated. Correlations that make electrons heavier are left out."], "values": {"plasma_frequency_eV": 3.92, "rms_fermi_velocity_1e5_m_per_s": 6.58, "resistivity_times_mean_free_path_1e-16_ohm_m2": 22.1, "lowest_plasma_frequency_eV": 2.71, "highest_plasma_frequency_eV": 4.94, "resistivity_times_mean_free_path_along_best_axis_1e-16_ohm_m2": 15.2, "resistivity_times_mean_free_path_along_worst_axis_1e-16_ohm_m2": 39.8}, "structure": {"cell": {"a": 4.847, "b": 18.137, "c": 4.824}, "sites": [["Ba", "4c", 0, 0.0964, 0.25], ["Pt", "4c", 0, 0.3312, 0.25], ["Bi", "4c", 0, 0.7508, 0.25], ["As", "4c", 0, 0.4664, 0.25]], "relaxed_in": "r²SCAN+rVV10", "starting_structure": "a calculated one, made by putting other elements into a structure from the Materials Project or the Crystallography Open Database and relaxing it with the learned potential PET-OMat"}, "ground_state": {"method": "r²SCAN+rVV10", "program": "dft", "energy_above_hull_meV_per_atom": 39, "magnetic_order": "none"}, "notes_on_the_results": {"notes": ["The plasma frequency is 4.94 eV along c, 3.79 along a and 2.71 along b, with a root mean square of 3.92. On their own k-mesh, these sums have 0.36 states per eV and atom at the Fermi level.", "The resistivity times λ is 15.2 × 10⁻¹⁶ Ω m² along c, 22.1 along a and 39.8 along b, with a harmonic mean of 22.1."]}, "run_times": {"this_property": ["r²SCAN+rVV10 single point with band energies, 7 runs (8 atoms, 224 k-points): from 9 s (bands at 79 k-points) to 30 s (bands at 1,130 k-points) on 16 vCPUs (AMD EPYC), summing to 2.2 min.", "BoltzTraP2, band interpolation and Boltzmann transport, 4 runs (8 atoms, 4 bands): from 5 s (79 irreducible k-points) to 9 s (1,130 irreducible k-points) on 4 vCPUs (AMD EPYC), summing to 25 s.", "Together these used 37 vCPU-minutes."]}}